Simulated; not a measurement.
{"material": "amorphous C₅₆B₄₄ at 2.977 g/cm³", "family": "covalent amorphous films", "design": {"base": "B", "second": "C", "second_percent": 56, "third": null, "third_percent": 0, "fourth": null, "fourth_percent": 0, "packing": 100}, "nominal_atomic_percent": {"B": 44.0, "C": 56.0}, "method": "Learned potentials (NEPs) cooled 6 melts of about 100 atoms (starting temperature 4000 to 4400 K) at 8.8 to 150 K/ps, at the design's density. Of several coolings of each, the amorphous one of lowest energy was annealed by the learned potential PET-MAD. The amorphous ones were 6 from NEP89. r²SCAN+rVV10 then relaxed each glass's atoms at 0 K. Springs hindered gas molecules from forming while it was hot, and where there is Si they also hinder any O from bonding to C or H. The density is an input. So fast a quench leaves far more dangling bonds than a real film has, and the composition may really crystallise or unmix. VASP then calculated the cells in r²SCAN+rVV10 at one k-point, without spin. A cell counts as relaxed if no force is over 0.15 eV/Å. A learned potential proposes how the ions follow a strain or a field, and directions in which it slides are pinned. That can leave one cell's modulus a fifth too high. The moduli are Voigt's averages, an upper bound. Neighbours are counted within 0.4 Å of the sum of their covalent radii but not across four-membered rings, and their means are over the atoms other than hydrogen. The mean bond length averages each kind of bond's median, and leaves out bonds to hydrogen. The formation energy is from the elements' crystals and molecules, whose runs had their own cutoff and k-meshes, with no correction. The electrons' responses are plain r²SCAN's. The spectrum is of independent electrons on a finer mesh, with the empty bands raised by HSE06's shift. The index is at 633 nm, from ε∞ in a finite field, with that spectrum's dispersion. A defect's absorption can pull a cell's index below √ε∞.", "check_against_measurements": {"summary": "Against measurements on deposited films, at their measured densities, this method's mean error, and its root-mean-square error in a change, were: Young's modulus 15% high and 31% (9 cases, and 4 with no value); index 31% high and 76% (10 cases, and 7 with no value); dielectric constant κ 4% low and 23% (13 cases, and 1 with no value). Over amorphous materials of all sorts, they were 1% high and 2% for 50 bond lengths, and 1% high and 13% for 53 coordination numbers. The index did no better than predicting no change. No formation energy or thermal conductivity was compared.", "properties": {"Young's modulus": {"bar": "missed, with an error in a change of 31%, against a bar of 22% and 143% for predicting no change", "least_change_taken_as_resolved": "37%"}, "dielectric constant κ": {"bar": "missed, with an error in a change of 23%, against a bar of 15% and 40% for predicting no change", "least_change_taken_as_resolved": "27%"}, "mean bond length": {"bar": "missed, with an error in a change of 2.7% among films, against a bar of 2% and 22% for predicting no change", "least_change_taken_as_resolved": "4%"}, "mean coordination number": {"bar": "missed, with an error in a change of 13% (15% among films), against a bar of 10% and 69% for predicting no change", "least_change_taken_as_resolved": "17%"}}, "failed": {"refractive index": "an error in a change of 76%, against a bar of 3.5% and 18% for predicting no change"}}, "caution": "Some of these results are doubtful; see the notes after them.", "density_g_per_cm3": {"mean": 2.977, "standard_error": 0.0, "cells": 6}, "youngs_modulus_gpa": {"mean": 536.172, "standard_error": 10.876, "cells": 5}, "mean_coordination": {"mean": 4.39, "standard_error": 0.032, "cells": 6}, "mean_bond_length_angstrom": {"mean": 1.611, "standard_error": 0.003, "cells": 6}, "formation_energy_ev_per_atom": {"mean": 0.474, "standard_error": 0.006, "cells": 6}, "pressure_gpa": {"mean": 22.243, "standard_error": 1.368, "cells": 6}, "reuss_lower_bound_on_youngs_modulus_gpa": 510.812, "neighbours": {"B": {"B": {"number": 1.886, "median_distance_angstrom": 1.808}, "C": {"number": 2.83, "median_distance_angstrom": 1.589}}, "C": {"B": {"number": 2.223, "median_distance_angstrom": 1.589}, "C": {"number": 1.911, "median_distance_angstrom": 1.509}}}, "notes_on_the_results": {"remarks": ["Cell 1 gave no ions' response. The learned potential, which proposes the ions' moves, kept sliding into other minima.", "Cell 2 gave no elastic constants. The learned potential, which proposes the ions' moves, kept sliding into other minima.", "Cell 2 gave no response to a field. Its ε∞ was very uneven or far too large, as a level in the gap can make it, and is left out.", "Cell 3 gave no response to a field. The electrons didn't reach self-consistency.", "Cell 4 gave no response to a field. Its ε∞ was very uneven or far too large, as a level in the gap can make it, and is left out.", "Cell 1's response to a field is kept, but is doubtful. Its gap in r²SCAN is under 0.25 eV on the spectrum's finer mesh, and defect levels often inflate such a cell's ε∞, which here is 13.4.", "HSE06's highest filled and lowest empty levels at Γ, which may be a defect's, lie 0.97, 1.06, 0.53, 0.60 eV apart in the cells. It puts the six levels on each side of the gap 0.61 eV further apart, on average, than r²SCAN does."]}, "run_times": ["melt and quenches on learned NEPs in LAMMPS, and an anneal on PET-MAD-S 1.6, 6 runs (100 atoms): 3,444 to 10,691 s each on 4 vCPUs (AMD EPYC, Intel Xeon).", "r²SCAN+rVV10 relaxation in VASP, 6 runs (100 atoms): 291 to 800 s each on 16 vCPUs (AMD EPYC, Intel Xeon).", "r²SCAN response to a field in VASP, 3 runs (100 atoms): 370 to 783 s each on 16 vCPUs (AMD EPYC, Intel Xeon).", "r²SCAN+rVV10 force constants in VASP, with no result, 2 runs: 164 to 336 s each on 16 vCPUs (AMD EPYC, Intel Xeon).", "r²SCAN+rVV10 elastic constants in VASP, 5 runs (100 atoms): 418 to 1,608 s each on 16 vCPUs (AMD EPYC, Intel Xeon).", "HSE06 levels in VASP, 4 runs (100 atoms): 47 to 64 s each on 16 vCPUs (AMD EPYC, Intel Xeon).", "r²SCAN optical spectrum in VASP, 4 runs (100 atoms): 152 to 222 s each on 16 vCPUs (AMD EPYC, Intel Xeon).", "r²SCAN+rVV10 elastic constants in VASP, with no result: 300 s on 16 vCPUs (AMD EPYC).", "r²SCAN response to a field in VASP, with no result: 2,059 s on 16 vCPUs (AMD EPYC).", "r²SCAN+rVV10 force constants in VASP (100 atoms): 534 s on 16 vCPUs (AMD EPYC)."]}